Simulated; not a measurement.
{"series": "Ions by the loss of I from SnFₙI2, in the gas", "what_changes": "the number of F ligands, n", "about": "These values are gathered from the members' own records, and the series may have further members that aren't given here. A pair of members is compared in the methods that have both. The methods disagree on it if two put it in opposite orders, each by more than any stated margin, and it's otherwise too close to tell if one is within that margin. Signs are counted likewise. A percentage is null where the mean size is within the margin. Agreement between methods doesn't show that they're right.", "quantities": [{"quantity": "the threshold at 0 K of dissociative attachment, with the electron on what is lost, in eV", "methods_and_checks": ["A threshold is the least energy that an electron has to bring for the parts at rest, with no barrier or resonance calculated, and a negative one means that the step gives out energy. Single points in PySCF, in a triple-zeta basis with diffuse functions (quadruple zeta for CCSD(T)), on ωB97X-D3(BJ) structures, with a shared spin–orbit shift and, unless the value is vertical, zero-point energy. A member may never have been made. Each ion has the lowest form that any start reached. Other isomers weren't searched for, and may lie lower. Thresholds of attachment aren't checked against measurements."], "members": [{"member": "e⁻ + SnI2 → SnI + I⁻", "ωB97M-V": -0.41, "PBE0-D3(BJ)": -0.28, "r²SCAN-D4": -0.34, "B2GP-PLYP-D3(BJ)": -0.21, "CCSD(T)": -0.38}, {"member": "e⁻ + SnFI2 → SnFI + I⁻", "ωB97M-V": -2.17, "PBE0-D3(BJ)": -2.01, "r²SCAN-D4": -1.99, "B2GP-PLYP-D3(BJ)": -2.08, "CCSD(T)": -2.19}], "agreement": {"margin": 0.05, "all methods": {"on_each_member's_sign": {"agree": 2, "disagree": 0}, "on_each_pair's_order": {"agree": 1, "disagree": 0}}, "PBE0-D3(BJ) against ωB97M-V": {"on_each_member's_sign": {"agree": 2, "disagree": 0}, "on_each_pair's_order": {"agree": 1, "disagree": 0}, "mean_difference": 0.145, "mean_absolute_difference_as_percent_of_the_mean_size": 11.2, "mean_absolute_difference_in_changes_between_members_as_percent_of_their_mean_size": 1.7}, "r²SCAN-D4 against ωB97M-V": {"on_each_member's_sign": {"agree": 2, "disagree": 0}, "on_each_pair's_order": {"agree": 1, "disagree": 0}, "mean_difference": 0.125, "mean_absolute_difference_as_percent_of_the_mean_size": 9.7, "mean_absolute_difference_in_changes_between_members_as_percent_of_their_mean_size": 6.2}, "B2GP-PLYP-D3(BJ) against ωB97M-V": {"on_each_member's_sign": {"agree": 2, "disagree": 0}, "on_each_pair's_order": {"agree": 1, "disagree": 0}, "mean_difference": 0.145, "mean_absolute_difference_as_percent_of_the_mean_size": 11.2, "mean_absolute_difference_in_changes_between_members_as_percent_of_their_mean_size": 6.3}, "CCSD(T) against ωB97M-V": {"on_each_member's_sign": {"agree": 2, "disagree": 0}, "on_each_pair's_order": {"agree": 1, "disagree": 0}, "mean_difference": 0.005, "mean_absolute_difference_as_percent_of_the_mean_size": 1.9, "mean_absolute_difference_in_changes_between_members_as_percent_of_their_mean_size": 2.8}}}, {"quantity": "the threshold at 0 K of dissociative ionisation, in eV", "methods_and_checks": ["A threshold is the least energy that an electron has to bring for the parts at rest, with no barrier or resonance calculated, and a negative one means that the step gives out energy. Single points in PySCF, in a triple-zeta basis with diffuse functions (quadruple zeta for CCSD(T)), on ωB97X-D3(BJ) structures, with a shared spin–orbit shift and, unless the value is vertical, zero-point energy. A member may never have been made. Each ion has the lowest form that any start reached. Other isomers weren't searched for, and may lie lower. The check that follows covers only the members that are marked as within it. On 16 measured thresholds of dissociative ionisation (of halomethanes, three hydrides and three carbonyls), ωB97M-V is off by a mean of 0.25 eV (2.1%), which passes the limit of 3% that was set beforehand, as do its trends."], "members": [{"member": "e⁻ + SnI2 → SnI⁺ + I + 2 e⁻", "ωB97M-V": 9.54, "PBE0-D3(BJ)": 9.71, "r²SCAN-D4": 9.73, "B2GP-PLYP-D3(BJ)": 9.64, "CCSD(T)": 9.54}, {"member": "e⁻ + SnFI2 → SnFI⁺ + I + 2 e⁻", "ωB97M-V": 9.86, "PBE0-D3(BJ)": 10.15, "r²SCAN-D4": 10.23, "B2GP-PLYP-D3(BJ)": 9.98, "CCSD(T)": 9.94}], "agreement": {"margin": 0.05, "all methods": {"on_each_member's_sign": {"agree": 2, "disagree": 0}, "on_each_pair's_order": {"agree": 1, "disagree": 0}}, "PBE0-D3(BJ) against ωB97M-V": {"on_each_member's_sign": {"agree": 2, "disagree": 0}, "on_each_pair's_order": {"agree": 1, "disagree": 0}, "mean_difference": 0.23, "mean_absolute_difference_as_percent_of_the_mean_size": 2.4, "mean_absolute_difference_in_changes_between_members_as_percent_of_their_mean_size": 37.5}, "r²SCAN-D4 against ωB97M-V": {"on_each_member's_sign": {"agree": 2, "disagree": 0}, "on_each_pair's_order": {"agree": 1, "disagree": 0}, "mean_difference": 0.28, "mean_absolute_difference_as_percent_of_the_mean_size": 2.9, "mean_absolute_difference_in_changes_between_members_as_percent_of_their_mean_size": 56.2}, "B2GP-PLYP-D3(BJ) against ωB97M-V": {"on_each_member's_sign": {"agree": 2, "disagree": 0}, "on_each_pair's_order": {"agree": 1, "disagree": 0}, "mean_difference": 0.11, "mean_absolute_difference_as_percent_of_the_mean_size": 1.1, "mean_absolute_difference_in_changes_between_members_as_percent_of_their_mean_size": 6.2}, "CCSD(T) against ωB97M-V": {"on_each_member's_sign": {"agree": 2, "disagree": 0}, "on_each_pair's_order": {"agree": 1, "disagree": 0}, "mean_difference": 0.04, "mean_absolute_difference_as_percent_of_the_mean_size": 0.4, "mean_absolute_difference_in_changes_between_members_as_percent_of_their_mean_size": 25.0}}}, {"quantity": "the threshold at 0 K of dissociative attachment, with the electron on what remains, in eV", "methods_and_checks": ["A threshold is the least energy that an electron has to bring for the parts at rest, with no barrier or resonance calculated, and a negative one means that the step gives out energy. Single points in PySCF, in a triple-zeta basis with diffuse functions (quadruple zeta for CCSD(T)), on ωB97X-D3(BJ) structures, with a shared spin–orbit shift and, unless the value is vertical, zero-point energy. A member may never have been made. Each ion has the lowest form that any start reached. Other isomers weren't searched for, and may lie lower. Thresholds of attachment aren't checked against measurements."], "members": [{"member": "e⁻ + SnI2 → SnI⁻ + I", "ωB97M-V": 1.04, "PBE0-D3(BJ)": 1.16, "r²SCAN-D4": 1.08, "B2GP-PLYP-D3(BJ)": 1.26, "CCSD(T)": 1.03}, {"member": "e⁻ + SnFI2 → SnFI⁻ + I", "ωB97M-V": -0.81, "PBE0-D3(BJ)": -0.61, "r²SCAN-D4": -0.6, "B2GP-PLYP-D3(BJ)": -0.67, "CCSD(T)": -0.79}], "agreement": {"margin": 0.05, "all methods": {"on_each_member's_sign": {"agree": 2, "disagree": 0}, "on_each_pair's_order": {"agree": 1, "disagree": 0}}, "PBE0-D3(BJ) against ωB97M-V": {"on_each_member's_sign": {"agree": 2, "disagree": 0}, "on_each_pair's_order": {"agree": 1, "disagree": 0}, "mean_difference": 0.16, "mean_absolute_difference_as_percent_of_the_mean_size": 17.3, "mean_absolute_difference_in_changes_between_members_as_percent_of_their_mean_size": 4.3}, "r²SCAN-D4 against ωB97M-V": {"on_each_member's_sign": {"agree": 2, "disagree": 0}, "on_each_pair's_order": {"agree": 1, "disagree": 0}, "mean_difference": 0.125, "mean_absolute_difference_as_percent_of_the_mean_size": 13.5, "mean_absolute_difference_in_changes_between_members_as_percent_of_their_mean_size": 9.2}, "B2GP-PLYP-D3(BJ) against ωB97M-V": {"on_each_member's_sign": {"agree": 2, "disagree": 0}, "on_each_pair's_order": {"agree": 1, "disagree": 0}, "mean_difference": 0.18, "mean_absolute_difference_as_percent_of_the_mean_size": 19.5, "mean_absolute_difference_in_changes_between_members_as_percent_of_their_mean_size": 4.3}, "CCSD(T) against ωB97M-V": {"on_each_member's_sign": {"agree": 2, "disagree": 0}, "on_each_pair's_order": {"agree": 1, "disagree": 0}, "mean_difference": 0.005, "mean_absolute_difference_as_percent_of_the_mean_size": 1.6, "mean_absolute_difference_in_changes_between_members_as_percent_of_their_mean_size": 1.6}}}]}